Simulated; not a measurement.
{"formula": "Sr2Pt3AuZn4", "space_group": "P-4m2", "property": "electric field gradients and quadrupole couplings", "method": {"name": "r²SCAN", "program": "dft", "known_error": "These runs use's own PAW data, which differ from the ground state's."}, "notes": ["The gradients are for atoms at rest. Vzz is the tensor's principal value of largest size. A coupling is the size of eQVzz/h, for the isotope's tabulated quadrupole moment Q (Stone, IAEA, INDC(NDS)-0833, 2021). A site's number counts its element's sites in the structure's order.", "Spin–orbit coupling is left out, which can move the gradients at and beside Pt and Au. In our tests it moved some heavy elements' by next to nothing, and Bi's in Bi₂Se₃ by over half."], "structure": {"cell": {"a": 4.397, "c": 10.297}, "sites": [["Sr", "2g", 0, 0.5, 0.2503], ["Pt", "1a", 0, 0, 0], ["Pt", "2g", 0, 0.5, 0.6264], ["Au", "1b", 0.5, 0.5, 0], ["Zn", "1c", 0.5, 0.5, 0.5], ["Zn", "1d", 0, 0, 0.5], ["Zn", "2g", 0, 0.5, 0.869]], "relaxed_in": "r²SCAN", "starting_structure": "a calculated one from the Alexandria database"}, "values": {"sites": {"Sr": {"Vzz_1e21_V_per_m2": -0.9, "asymmetry": 0.76, "isotope": "87Sr", "quadrupole_coupling_size_MHz": 6.62, "highest_NQR_line_MHz": 1.05}, "Pt1": {"Vzz_1e21_V_per_m2": 12.6, "asymmetry": 0.0}, "Pt2": {"Vzz_1e21_V_per_m2": -13.0, "asymmetry": 0.06}, "Au": {"Vzz_1e21_V_per_m2": 24.8, "asymmetry": 0.0, "Vzz_axis": "along c", "isotope": "197Au", "quadrupole_coupling_size_MHz": 328, "highest_NQR_line_MHz": 164}, "Zn1": {"Vzz_1e21_V_per_m2": 2.29, "asymmetry": 0.0, "isotope": "67Zn", "quadrupole_coupling_size_MHz": 6.75, "highest_NQR_line_MHz": 2.02}, "Zn2": {"Vzz_1e21_V_per_m2": 2.43, "asymmetry": 0.0, "isotope": "67Zn", "quadrupole_coupling_size_MHz": 7.18, "highest_NQR_line_MHz": 2.15}, "Zn3": {"Vzz_1e21_V_per_m2": -4.77, "asymmetry": 0.71, "isotope": "67Zn", "quadrupole_coupling_size_MHz": 14.1, "highest_NQR_line_MHz": 3.9}}}, "ground_state": {"method": "r²SCAN", "program": "dft", "energy_above_hull_meV_per_atom": 23, "magnetic_order": "none"}, "notes_on_the_results": {"notes": ["By Löwdin's projections in the DFT code, Au's d orbitals hold 9.75 electrons, and dxy + dx²−y² − (dxz + dyz)/2 − dz² is 0.00, with z along the axis of Vzz. These counts move charge from anions to cations, so they compare only between sites with like neighbours, and to about 0.03 electron. A positive imbalance makes Vzz more positive, but uneven p orbitals, which aren't counted, often outweigh it.", "The gradient at Pt1 and Pt2 is what is left of large parts that cancel.", "The gradient at Au is less sure than the known error says. Those of linear gold(I) were 11 to 38% too small, and those of square-planar gold(III) up to 1.9 mm/s off, most of all where the measured one is near zero.", "At Sr, Pt1, Pt2, Zn1, Zn2 and Zn3, a coarser mesh of k-points may change the gradient by up to a quarter, or by 0.04 × 10²¹ V/m² where it is small.", "We haven't compared a gradient at Pt1 and Pt2 with measurement, so the known error doesn't cover it."]}, "run_times": {"this_property": ["r²SCAN single point with electric field gradients (10 atoms, 1,960 k-points): 61 s on 4 vCPUs (Intel Xeon).", "r²SCAN single point with electric field gradients on a coarser k-mesh as a check (10 atoms, 968 k-points): 81 s on 4 vCPUs (Intel Xeon).", "r²SCAN single point (10 atoms, 432 k-points): 48 s on 4 vCPUs (AMD EPYC).", "Together these used 13 vCPU-minutes."]}}